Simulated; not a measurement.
{"formula": "Rb2MgCdAs2", "space_group": "P-4m2", "property": "band gap under pressure", "method": {"name": "r²SCAN+rVV10, from cells of slightly less and more volume with the shape and atoms relaxed, at 0 K", "program": "dft", "known_error": "In our tests of r²SCAN on nine mostly stiff crystals without moments, the gap's dE/d ln V was on average 1.0 eV from the measured one and its dE/dP 7 meV per GPa, though a soft crystal's error per GPa can be many times that."}, "caution": "The crystal's structure or ground state is in some doubt; see the notes after the results.", "values": {"gap_slope_with_pressure_meV_per_GPa": 97.1, "gap_slope_with_log_volume_eV": -2.78, "least_direct_gap_slope_with_log_volume_eV": -3.26, "hydrostatic_bulk_modulus_GPa": 28.6}, "structure": {"cell": {"a": 4.579, "c": 8.134}, "sites": [["Rb", "2g", 0, 0.5, 0.3562], ["Mg", "1a", 0, 0, 0], ["Cd", "1b", 0.5, 0.5, 0], ["As", "2g", 0, 0.5, 0.8105]], "relaxed_in": "r²SCAN+rVV10", "starting_structure": "a calculated one from the Open Quantum Materials Database"}, "ground_state": {"method": "r²SCAN+rVV10", "program": "dft", "energy_above_hull_meV_per_atom": 0, "band_gap_eV": 0.92, "magnetic_order": "none"}, "notes_on_the_results": {"notes": ["With 2% less and more volume (steps of 0.02 in ln V), and the shape and atoms relaxed, the pressure changes by +0.61 and −0.53 GPa, which is a bulk modulus of 28.6 GPa. Each 1% of volume changes a by 0.27% and c by 0.47%.", "The r²SCAN+rVV10 gap changes by +55 meV when squeezed and by −56 meV when stretched, so dE/d ln V is −2.78 eV and dE/dP is 97.1 meV per GPa.", "The least direct gap changes by +65 meV when squeezed and by −65 meV when stretched, so its dE/d ln V is −3.26 eV and its dE/dP is 113.9 meV per GPa.", "The remaining notes are on the crystal's structure and ground state.", "At its size, the gap in r²SCAN+rVV10 is typically 20 to 40% too narrow, by our tests, and can be under half the real one."]}, "run_times": {"this_property": ["r²SCAN+rVV10 relaxation in a fixed cell, 7 runs (6 atoms, 216 k-points): from 15 s (1 step) to 40 s (4 steps) on 4 vCPUs (Intel Xeon), summing to 3.1 min.", "r²SCAN+rVV10 single point with band energies, 3 runs (6 atoms, 128 k-points): from 8 s to 14 s (both of those: bands at 31 k-points) on 4 vCPUs (Intel Xeon), summing to 33 s.", "Together these used 15 vCPU-minutes."]}}